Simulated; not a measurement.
{"formula": "Tl3Cu2HgF9", "space_group": "C2", "property": "magnetic ground state among collinear orders", "method": {"name": "r²SCAN+U (U = 3 eV on Cu)", "program": "dft", "known_error": "It can choose the wrong order, or give one to a crystal that really has none, and on three antiferromagnets of divalent Cu in our tests, r²SCAN with a U made the strongest coupling 1.3 to 1.9 times the measured one. Its competing phases and elements may have used any of our builds. Put on one zero, their energies agreed within 0.13 meV per atom in nine of ten, but about one magnetic run in fifty ended in another state."}, "notes": ["The moments are spins alone, and a site's is that within a sphere whose radius is about 0.4 of its atom's shortest bond.", "A label such as F5 counts that element's sites, in the structure's order.", "The values with spin–orbit coupling rest on a further run, with no atom moved and the spins started along c. All the others leave it out.", "In our tests on five chlorides and bromides, the gap in r²SCAN with a U was up to 1.5 eV too narrow. We have tested no fluoride, whose gap may be several eV too narrow.", "Where Cu is beyond divalent, the gap and the moments can be false: r²SCAN with a U gave both to LaCuO₃, whose films are paramagnetic metals (Wang et al., arXiv:2504.07369, 2025).", "With a U, an order of the d orbitals can distort a crystal far more than it really does."], "caution": "Some of these results are doubtful; see the notes after them.", "structure": {"cell": {"a": 10.234, "b": 6.08, "c": 7.424, "beta": 91.72}, "sites": [["Tl", "2a", 0, 0, 0], ["Tl", "4c", 0.1674, 0.5277, 0.6736], ["Cu", "4c", 0.1611, 0.5091, 0.1552], ["Hg", "2b", 0, 0.0313, 0.5], ["F", "2a", 0, 0.4979, 0], ["F", "4c", 0.0767, 0.7665, 0.3201], ["F", "4c", 0.0857, 0.29, 0.3074], ["F", "4c", 0.1835, 0.0076, 0.6894], ["F", "4c", 0.2377, 0.7161, 0.9992]], "relaxed_in": "r²SCAN+U (U = 3 eV on Cu)", "starting_structure": "a calculated one from the Alexandria database"}, "values": {"magnetic_order": "antiferromagnetic", "kind_of_order_is_decided_in_this_method": true, "net_moment_μB_per_formula_unit": 0.0, "site_moments_μB": {"Cu": [0.79, -0.79], "F5": [0.05, -0.05], "F3": [0.03, -0.03], "F4": [0.04, -0.04]}, "with_spin_orbit": {"sizes_of_spin_moments_μB": {"Cu": 0.79}}, "without_it_on_the_same_k_points": {"sizes_of_spin_moments_μB": {"Cu": 0.79}}, "list_of_orders": [{"order": "the ground state's order (spins opposed in all of the Cu–Cu pairs at 3.99 Å, none at 4.25 Å and 1/3 at 6.17 Å)", "energy_meV_per_magnetic_atom": -13.4}, {"order": "spins opposed in all of the Cu–Cu pairs at 3.99 Å, none at 4.25 Å and 2/3 at 6.17 Å", "energy_meV_per_magnetic_atom": -12.8}, {"order": "spins opposed in all of the Cu–Cu pairs at 3.99 Å, all at 4.25 Å and all at 6.17 Å", "energy_meV_per_magnetic_atom": -7.8}, {"order": "spins opposed in all of the Cu–Cu pairs at 3.99 Å, all at 4.25 Å and none at 6.17 Å", "energy_meV_per_magnetic_atom": -7.4}, {"order": "parallel spins", "energy_meV_per_magnetic_atom": 0}]}, "ground_state": {"method": "r²SCAN+U", "program": "dft", "energy_above_hull_meV_per_atom": 16}, "notes_on_the_results": {"notes": ["By their coarse meshes of k-points, the list's energies can be several meV off.", "The crystal's relaxation began in space group P-3m1 with 15 atoms in the primitive cell, and didn't keep that symmetry.", "Spins are opposed in all of the Cu–Cu pairs at 3.97 Å and in none at 4.26 Å. The spins form alternating (012) layers, 1.6 Å apart. The pairs that F bridges at over 140° are Cu–F–Cu at 3.97 Å (176°), all opposed; and Cu–F–Cu at 4.26 Å (171°), all parallel.", "This is the lowest state found from ten collinear starts. The list's distances and energies, per Cu, are from rougher runs with fewer k-points, on the structure relaxed from parallel spins. With the two compared states relaxed and with the full k-points, this state lies 13.9 meV per Cu below parallel spins. The list leaves out further states, from −0.6 up.", "The electrons with a U may settle in several states, and this is the lowest that a search found in this cell. The orbitals with a U have less symmetry than the starting structure, and the atoms were free to follow. A run that starts from free atoms' orbitals, with high parallel spins, ends instead in a metal. That lies 36 meV per atom above the lowest state that a search of the orbitals finds, with both on a starting guess that a learned potential had relaxed and DFT hadn't."]}}